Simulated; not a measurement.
{"formula": "CrB2", "space_group": "P6_3/mmc", "property": "relaxed structure and formation energy", "method": {"name": "r²SCAN", "program": "dft", "known_error": "On magnetic metals in our tests, it missed measured formation enthalpies by 0.08 eV per atom and volumes by 2% on average. Its competing phases and elements may have used one too. Put on one zero, their energies agreed within 0.13 meV per atom in nine of ten, but about one magnetic run in fifty ended in another state."}, "notes": ["A learned potential took the relaxation's first steps, and DFT finished it. No distortion of lower symmetry was looked for, except any that an order of spins or orbitals brings, so the crystal may be unstable against one.", "The hull is built from a list of measured and predicted phases of these elements, in the same method. Most of those were relaxed by a learned potential and then loosely by DFT, which in a few left the potential's cell as it was.", "In our tests the cohesive energies of 22 transition metals missed by 0.4 eV per atom on average, and a compound carries its elements' errors in proportion.", "The states at the Fermi level are averaged over about 0.1 eV.", "A label such as B1 counts that element's sites, in the structure's order.", "r²SCAN puts the magnetic metals Cr, Fe and Co too low in energy beside many of their compounds, so one that has been made can seem unstable, most of all where that element is among its competing phases. In our tests, the formation energies of CoSb, Co₂P, Zr₂Co, HfCo₂, FeGe, FeSi and Cr₃Si lay about 0.1 to 0.2 eV per atom above measured ones, but those of Pt's alloys with Cr or Fe (CrPt₃, FePt, FePt₃ and Fe₃Pt) lay about as far below."], "caution": "Some of these results are doubtful; see the notes after them.", "values": {"formation_energy_eV_per_atom": -0.34, "energy_above_hull_meV_per_atom": 11, "cohesive_energy_eV_per_atom": 5.63, "band_gap_eV": 0.0, "states_at_fermi_level_per_eV_per_atom": 0.29, "unenhanced_sommerfeld_coefficient_mJ_per_K2_per_mol_of_atoms": 0.69, "density_g_per_cm3": 5.26, "volume_Å3_per_atom": 7.75, "magnetic_order": "antiferromagnetic", "kind_of_order_is_decided_in_this_method": false, "net_moment_μB_per_formula_unit": 0.0, "dimensions_of_bonding": 3, "is_polar": false, "nearest_neighbours_Å": {"B–B": 1.68, "Cr–B": 2.09}, "neighbours": {"Cr": "10 B (1 at 2.09, 6 at 2.19 and 3 at 2.22 Å) and 7 Cr (1 at 2.83 and 6 at 2.90 Å)", "B1": "3 B at 1.68 Å and 6 Cr at 2.19 Å", "B2": "3 B at 1.68 Å and 6 Cr at 2.19 Å", "B3": "3 B at 1.79 Å and 4 Cr (1 at 2.09 and 3 at 2.22 Å)"}, "lowest_mixture_of_other_formulas": [{"formula": "CrB4", "space_group": "Pnnm", "share_of_atoms": 0.556, "formation_energy_eV_per_atom": -0.271, "structure_is_from": "the Materials Project"}, {"formula": "CrB", "space_group": "I4_1/amd", "share_of_atoms": 0.444, "formation_energy_eV_per_atom": -0.424, "structure_is_from": "the Materials Project"}], "energy_above_that_mixture_meV_per_atom": -1}, "measured": ["Measured on CrB2 (P6/mmm): Sommerfeld coefficient 4.53 mJ/(K²·mol of atoms).", "Measured on CrB2 (P6/mmm): band gap 0 eV (a metal, no gap).", "Measured on CrB2 (P6/mmm): density 5.22 g/cm³ (pycnometry).", "Measured on CrB2 (P6/mmm): density 5.2 g/cm³ (ceramic, bulk density).", "Measured on CrB2 (P6/mmm): density 5.15 g/cm³.", "Measured on CrB2 (P6/mmm): formation enthalpy -125.4 kJ/mol (298 K).", "Measured on CrB2 (C32, hexagonal, P6/mmm): formation enthalpy -31 kcal/mol.", "Measured on CrB2 (P6/mmm): formation enthalpy -130 kJ/mol (298 K).", "Measured on CrB2 (P6/mmm): volume 7.82 Å³/atom (diffraction)."], "structure": {"cell": {"a": 2.904, "c": 12.737}, "sites": [["Cr", "4f", "1/3", "2/3", 0.639], ["B", "2b", 0, 0, 0.25], ["B", "2c", "1/3", "2/3", 0.25], ["B", "4f", "1/3", "2/3", 0.025]], "relaxed_in": "r²SCAN", "before_relaxation": {"source": "a guess, made by putting other elements into another crystal's structure, and relaxing or resizing it with learned potentials", "space_group": "P6_3/mmc", "cell": {"a": 2.9, "c": 12.761}, "sites": [["Cr", "4f", "1/3", "2/3", 0.6391], ["B", "2b", 0, 0, 0.25], ["B", "2c", "1/3", "2/3", 0.25], ["B", "4f", "1/3", "2/3", 0.0248]]}}, "notes_on_the_results": {"notes": ["The formation energy is relative to antiferromagnetic bcc Cr and α-rhombohedral B.", "The crystal lies 11 meV per atom above another structure of this formula, a measured one (COD 1510641) in space group P6/mmm. That structure has a formation energy of −0.351 eV per atom and 7.8 Å³ per atom, and is listed with 3 atoms in its primitive cell. On its own mesh of k-points, that structure's gap is zero in r²SCAN.", "The relaxed crystal is itself among the listed phases, one built by analogy with a form of WB₂.", "The magnetic order is undecided, since the lowest states are too close to rank with confidence. DFT often gives a metal weak moments that the real one lacks, so this one's may not be real.", "Its electrons could fill whole bands, but these overlap the next by at least 1.26 eV."]}, "run_times": {"relaxation_and_ground_state": ["The learned potential PET-OMat, first guess at the structure, which DFT may not use (12 atoms): 8 s on 4 vCPUs (Intel Xeon).", "r²SCAN single point, 14 runs (12 atoms): from 8 s (128 k-points, spin-polarised) to 30 s (507 k-points, spin-polarised, light settings) on 4 vCPUs (AMD EPYC), summing to 4.1 min.", "r²SCAN single point, 7 runs (24 atoms, spin-polarised): from 7 s (294 k-points, light settings) to 18 s (600 k-points) on 16 vCPUs (AMD EPYC), summing to 85 s.", "r²SCAN relaxation, 8 runs: from 7 s (12 atoms, 507 k-points, 5 steps) to 28 s (24 atoms, 600 k-points, spin-polarised, 5 steps) on 16 vCPUs, summing to 2.1 min.", "r²SCAN single point with band energies (24 atoms, 600 k-points, bands at 214 k-points, spin-polarised): 31 s on 16 vCPUs (AMD EPYC).", "Together these used 81 vCPU-minutes."]}}